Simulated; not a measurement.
{"formula": "Ru3AlSi2", "space_group": "P4/mmm", "property": "plasma frequency and Fermi velocity", "method": {"name": "r²SCAN", "program": "The DFT code and BoltzTraP2 26.3.1", "known_error": "In our tests on 28 metals, its plasma frequencies missed the measured ones by 13% in the median and were mostly too high, most of all in the magnets Fe and FeSn, at 1.7 and 2.6 times the measured."}, "notes": ["The sums over the Fermi surface are at 300 K, without spin–orbit coupling. The plasma frequency is Drude's, unscreened. All electrons are taken to have one mean free path λ, which isn't calculated. Correlations that make electrons heavier are left out."], "caution": "Some of these results are doubtful; see the notes after them.", "structure": {"cell": {"a": 2.925, "c": 8.829}, "sites": [["Ru", "1a", 0, 0, 0], ["Ru", "2g", 0, 0, 0.323], ["Al", "1d", 0.5, 0.5, 0.5], ["Si", "2h", 0.5, 0.5, 0.1697]], "relaxed_in": "r²SCAN", "starting_structure": "a calculated one from the Open Quantum Materials Database"}, "values": {"plasma_frequency_eV": 6.07, "rms_fermi_velocity_1e5_m_per_s": 8.72, "resistivity_times_mean_free_path_1e-16_ohm_m2": 12.8, "lowest_plasma_frequency_eV": 5.91, "highest_plasma_frequency_eV": 6.15, "resistivity_times_mean_free_path_along_best_axis_1e-16_ohm_m2": 12.4, "resistivity_times_mean_free_path_along_worst_axis_1e-16_ohm_m2": 13.5}, "ground_state": {"method": "r²SCAN", "program": "dft", "energy_above_hull_meV_per_atom": 2, "magnetic_order": "none"}, "notes_on_the_results": {"notes": ["The plasma frequency is 6.15 eV in the ab plane and 5.91 along c, with a root mean square of 6.07. On their own k-mesh, these sums have 0.23 states per eV and atom at the Fermi level.", "The resistivity times λ is 12.4 × 10⁻¹⁶ Ω m² in the ab plane and 13.5 along c, with a harmonic mean of 12.8.", "A check of the slopes at some points suggests that the interpolation makes the plasma frequency about 4% too low."]}, "run_times": {"this_property": ["r²SCAN single point with band energies, 7 runs (6 atoms, 588 k-points): from 9 s (bands at 105 k-points) to 16 s (bands at 320 k-points) on 4 vCPUs (AMD EPYC), summing to 96 s.", "r²SCAN single point with band energies, 10 runs (6 atoms, 588 k-points): from 8 s (bands at 612 k-points) to 20 s (bands at 2,116 k-points) on 16 vCPUs (AMD EPYC), summing to 2.3 min.", "BoltzTraP2, band interpolation and Boltzmann transport, 4 runs (6 atoms, 6 bands): from 11 s (105 irreducible k-points) to 28 s (1,598 irreducible k-points) on 4 vCPUs (Intel Xeon), summing to 64 s.", "BoltzTraP2, band interpolation and Boltzmann transport, 2 runs (6 atoms, 6 bands): 78 s (4,232 irreducible k-points) and 11 min (11,385 irreducible k-points) on 32 vCPUs.", "Together these used 7.3 vCPU-hours."]}}